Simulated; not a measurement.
{"formula": "Ba5Bi3O", "space_group": "I4/mcm", "property": "surface energy and band edges", "of": {"face": "(0 0 1)", "terminations": ["2 Ba, with BiO at 1.53 Å beneath it as cut", "BaBi2, with 2 Ba at 2.45 Å beneath it as cut"]}, "method": {"name": "r²SCAN+rVV10 on a slab", "program": "dft"}, "notes": ["The cut breaks 16.2 Ba–Bi (3.64 to 3.99 Å) bonds per nm², besides 9.2 Ba–Ba (4.30 to 4.31 Å) contacts, for the two new faces together.", "The slab's two sides differ, so its energy and stress are their means, and any pair of numbers is in the order of the terminations.", "The slab is bare and stoichiometric. A learned potential (PET-OMat) chose its cut.", "The values leave out spin–orbit coupling.", "The remaining notes are on the crystal's structure and ground state.", "The ground state's band edges weren't searched for again with spin–orbit coupling, so its gap with that may be too wide. The ground state's two gaps alone don't show whether spin–orbit coupling has inverted the bands.", "Without spin–orbit coupling, the gap in r²SCAN+rVV10 of a compound of Pb, Bi or Po can be far wider than the real one, as it is in PbTe and Bi₂Te₃.", "With spin–orbit coupling a gap in r²SCAN+rVV10 is usually too narrow, unless the bands are inverted, so it needn't be nearer the real one than the gap without.", "r²SCAN+rVV10 can choose the wrong magnetic order, or give one to a crystal that really has none."], "caution": "Some of these results are doubtful; see the notes after them.", "structure": {"cell": {"a": 9.3, "c": 15.952}, "sites": [["Ba", "4c", 0, 0, 0], ["Ba", "16l", 0.1508, 0.6508, 0.1538], ["Bi", "4a", 0, 0, 0.25], ["Bi", "8h", 0.3625, 0.8625, 0], ["O", "4b", 0, 0.5, 0.25]], "relaxed_in": "r²SCAN+rVV10", "starting_structure": "a calculated one from the Alexandria database", "slab": {"atoms": 108, "thickness_A": 23.9, "surface_cell": {"a": 13.15, "b": 13.16, "gamma": 90.0}}}, "values": {"mean_surface_energy_J_per_m2": null, "ionisation_energy_eV": null, "electron_affinity_eV": null}, "ground_state": {"method": "r²SCAN+rVV10", "program": "dft", "energy_above_hull_meV_per_atom": 4, "magnetic_order": "antiferromagnetic"}, "notes_on_the_results": {"notes": ["As cut, the slab seems to have an electric field inside, from a polar cut or from charge that passes between its sides, and it wasn't relaxed. Another termination of this face needn't have one. Such a field tilts a slab's levels, and makes its energy depend on its thickness. So its figures are unreliable, and none is given as a value."], "on_the_method": {"known_error": "None applies, since it gives no value."}}, "run_times": {"this_property": ["The learned potential PET-OMat, first guess at the structure, which DFT may not use (36 atoms): 8 s on 4 vCPUs (Intel Xeon).", "The learned potential PET-OMat, screening and relaxations of candidate slabs, 4 runs: from 65 s (at most 96 atoms, 1 face) to 6.5 min (at most 178 atoms, 7 faces) on 16 vCPUs, summing to 13 min.", "r²SCAN+rVV10 relaxation in a fixed cell, 4 runs (spin-polarised, cell with vacuum): from 3.1 min (108 atoms, 4 k-points, 6 steps) to 15 min (108 atoms, 9 k-points, 6 steps) on 32 vCPUs, summing to 34 min.", "r²SCAN+rVV10 relaxation in a fixed cell, 7 runs (spin-polarised, cell with vacuum): from 6.4 min (72 atoms, 6 k-points, 8 steps) to 18 min (72 atoms, 9 k-points, 7 steps) on 16 vCPUs, summing to 82 min.", "r²SCAN+rVV10 single point, 3 runs (spin-polarised): from 4 s (36 atoms, 30 k-points) to 7 s (108 atoms, 4 k-points, cell with vacuum) on one H100 GPU, summing to 17 s.", "r²SCAN+rVV10 single point (36 atoms, 32 k-points, spin-polarised): 2.5 min on 4 vCPUs (Intel Xeon 6975P-C).", "r²SCAN+rVV10 single point, 5 runs (spin-polarised, cell with vacuum): from 5.9 min (180 atoms, 4 k-points) to 58 min (108 atoms, 25 k-points) on 32 vCPUs (Intel Xeon), summing to 1.8 h.", "r²SCAN+rVV10 single point, 10 runs (spin-polarised): from 47 s (36 atoms, 45 k-points) to 16 min (108 atoms, 9 k-points, cell with vacuum) on 16 vCPUs, summing to 60 min.", "r²SCAN+rVV10 single point with band energies, 2 runs (spin-polarised, cell with vacuum): 19 min (180 atoms, 4 k-points, bands at 9 k-points) and 41 min (108 atoms, 25 k-points, bands at 12 k-points) on 32 vCPUs (Intel Xeon).", "r²SCAN+rVV10 single point with band energies, 4 runs (spin-polarised): from 22 s (36 atoms, 8 k-points, bands at 1 k-point) to 21 min (108 atoms, 6 k-points, bands at 14 k-points, cell with vacuum) on 16 vCPUs (Intel Xeon), summing to 41 min.", "HSE06 single point with band energies (36 atoms, 4 k-points, bands at 5 k-points, spin-polarised): 86 s on 32 vCPUs (Intel Xeon).", "HSE06 single point (72 atoms, 2 k-points, spin-polarised, cell with vacuum): 18 min on 16 vCPUs (Intel Xeon).", "HSE06 single point (72 atoms, 4 k-points, spin-polarised, cell with vacuum): 14 min on 32 vCPUs (Intel Xeon).", "Together these used 171 vCPU-hours and 17 s of an H100.", "These runs were for 6 cuts of its faces together."]}}